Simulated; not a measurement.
{"formula": "Gd3WO6(BO3)", "space_group": "P6_3", "property": "piezoelectric response", "method": {"name": "r²SCAN, from the Berry phases and stresses of strained cells, the Born charges and the vibrations at Γ, at 0 K, with those charges from Berry phases, and with the electronic permittivity in HSE06, in its magnetic order and averaged over that order's domains", "program": "dft", "known_error": "In our tests of r²SCAN on three crystals like wurtzite, d₃₃ was 2 to 20% from the measured one, and a soft crystal's coefficients, or those whose electrons' and atoms' parts largely cancel, can be much further off; none of those tests was on a magnet."}, "notes": ["Perturbation theory here doesn't take r²SCAN with spin, so the electronic permittivity, on which k² and g rest in part, is HSE06's. In our tests HSE06's electronic permittivity was 5% below the measured one in MnO, and 7 to 25% below PBEsol+U's in four oxides.", "The coefficients are the independent ones of one structural domain, in Voigt's notation, with x along a and y in the plane of a and b. e is for a held strain, and d for a free crystal. Both change sign in the inverted crystal.", "The values leave out spin–orbit coupling.", "The remaining notes are on the crystal's structure and ground state.", "In a wide-gap oxide of Ti, V, Nb, Ta, Mo or W, the gap in r²SCAN is typically 0 to 15% below the measured edge of absorption, by our tests.", "r²SCAN can choose the wrong magnetic order, or give one to a crystal that really has none."], "caution": "Some of these results are doubtful; see the notes after them.", "structure": {"cell": {"a": 8.555, "c": 5.414}, "sites": [["Gd", "6c", 0.083, 0.3583, 0], ["W", "2b", "1/3", "2/3", 0.4585], ["B", "2a", 0, 0, 0.3376], ["O", "6c", 0.0507, 0.1793, 0.3465], ["O", "6c", 0.1353, 0.619, 0.2282], ["O", "6c", 0.1988, 0.7312, 0.6648]], "relaxed_in": "r²SCAN", "starting_structure": "a calculated one from the Materials Project"}, "values": {"largest_longitudinal_e_C_per_m2": 0.69, "largest_longitudinal_d_pC_per_N": 4.5, "largest_shear_d_pC_per_N": 10.1, "size_of_hydrostatic_d_pC_per_N": 2.7, "largest_longitudinal_g_mV_m_per_N": 31.0, "largest_thickness_coupling_k2_percent": 1.5, "largest_shear_thickness_coupling_k2_percent": 4.2, "largest_clamped_film_e31f_C_per_m2": 0.6, "largest_harvesting_figure_GPa": 2.6, "e_C_per_m2": {"e14": -0.25, "e15": 0.58, "e31": 0.31, "e33": 0.48}, "d_pC_per_N": {"d14": -4.4, "d15": 10.1, "d31": 0.5, "d33": 1.7}, "elastic_constants_GPa": {"C11": 223, "C12": 93.8, "C13": 87.4, "C33": 231, "C44": 57.1}}, "ground_state": {"method": "r²SCAN", "program": "dft", "energy_above_hull_meV_per_atom": 0, "magnetic_order": "ferrimagnetic", "kind_of_order_is_decided_in_this_method": false}, "notes_on_the_results": {"notes": ["The longitudinal e is largest in size along any direction 45° from c, at +0.69 C/m². Of that, −0.03 comes from the electrons with the atoms held, and +0.72 from the atoms' shifts, to which the vibration at 150 cm⁻¹ (71% O and 22% Gd, by kinetic energy) gives +0.51.", "A plate's most nearly longitudinal thickness vibration has a coupling k² of up to 1.5%, with the plate's normal along any direction 47° from c. Along it, the static permittivity with the cell held is 15.9, and the stiffness against stretching is 214 GPa. A shear thickness vibration's k² is up to 4.2%, with the normal along any direction normal to c. Its motion is along (x, y, z) = (0.00, 0.00, 1.00) if the normal lies along x, with an e of 0.58 C/m² in size and a stiffness at zero field of 57.1 GPa. The static permittivity along that normal is 14.9.", "In a film that its substrate holds in the plane, the transverse coefficient e₃₁,f, which is the charge on its faces for a stretch in the plane, is up to 0.60 C/m² in size, with the film's normal along any direction 61° from c. With that normal, e₃₁,f is −0.60 C/m² for a stretch along (x, y, z) = (−0.45, 0.37, 0.81) if the normal lies between x and z, against −0.02 for one across that. Of the −0.60, +0.02 comes from the electrons with the atoms held, and −0.62 from the atoms' shifts. The harvesting figure e₃₁,f²/ε is up to 2.6 GPa, with the normal along any direction 61° from c, where the film's relative permittivity is 15.8.", "In size, the largest longitudinal d is 4.5 pC/N, along any direction 51° from c. The largest voltage coefficient g of a plate with electrodes on its faces, which is d over the free crystal's permittivity, both along its normal, is 31.0 mV m/N, along any direction 52° from c. The largest shear coefficient of any cut is 10.1 pC/N in size, with the field along any direction normal to c, and the shear in a plane that contains the field. The hydrostatic coefficient, which is the polarisation that an equal pressure on all sides gives, is 2.7 pC/N in size. For a field along the polar axis, in whichever sense gives the larger result, the least of the three principal strain coefficients is 0.5 pC/N. That is no further from zero than its error of 0.8 pC/N, so its sign isn't settled.", "For comparison, the crystal was relaxed again and calculated wholly in PBEsol, with a U of 6.2 eV on W. Its volume there is 1.6% smaller. Its gap on the k-mesh is then 3.39 eV. That gives a largest longitudinal e of 0.72 C/m² and d of 4.7 pC/N. That relaxation, and any run in PBEsol with phonons or Berry phases, count in this record's times, but not in its values.", "The remaining notes are on the crystal's structure and ground state.", "The magnetic order is undecided, since the lowest states are too close to rank with confidence.", "The gap depends on the order: in r²SCAN and on the same k-points, another state, with opposed spins and no net moment, has a gap that is 0.07 eV wider."]}, "run_times": {"this_property": ["r²SCAN finite-difference Γ-point phonons with their ground state (28 atoms, 45 k-points, spin-polarised): 34 min on 16 vCPUs (AMD EPYC).", "r²SCAN single point with Berry-phase polarisation, 94 runs (28 atoms, 45 k-points, spin-polarised): 22 to 56 s each on 16 vCPUs, summing to 54 min.", "HSE06 single point (28 atoms, 12 k-points, spin-polarised): 78 s on 16 vCPUs (AMD EPYC).", "HSE06 DFPT permittivity and Born charges with their ground state (28 atoms, 12 k-points, further k-points of its own for the field's response, spin-polarised): 8.0 min on 32 vCPUs (AMD EPYC).", "PBEsol+U single point (28 atoms, 45 k-points, spin-polarised): 52 s on 4 vCPUs (AMD EPYC).", "PBEsol+U single point (28 atoms, 120 k-points, spin-polarised): 33 s on 16 vCPUs (AMD EPYC).", "PBEsol+U relaxation (28 atoms, 45 k-points, spin-polarised, 7 steps): 40 s on 16 vCPUs (AMD EPYC).", "PBEsol+U single point with band energies, 2 runs (28 atoms, 120 k-points, spin-polarised): 45 s (bands at 21 k-points) and 77 s (bands at 86 k-points) on 16 vCPUs (AMD EPYC).", "PBEsol+U DFPT Γ-point phonons, permittivity and Born charges with their ground state (28 atoms, 32 k-points, further k-points of its own for the field's response, spin-polarised): 4.5 min on 16 vCPUs (AMD EPYC).", "PBEsol+U single point with Berry-phase polarisation, 5 runs (28 atoms, 45 k-points, spin-polarised): 62 to 66 s each on 4 vCPUs (AMD EPYC), summing to 5.3 min.", "PBEsol+U single point with Berry-phase polarisation, 4 runs (28 atoms, 45 k-points, spin-polarised): 26 to 35 s each on 16 vCPUs (AMD EPYC), summing to 2.0 min.", "Together these used 31 vCPU-hours."]}}